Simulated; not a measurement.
{"formula": "LaIrSi", "space_group": "P2_13", "property": "dilute substitutional solute", "of": {"solute": "P"}, "method": {"name": "r²SCAN supercell, relaxed in a fixed cell and corrected for its strain", "program": "dft", "known_error": "In pure non-magnetic metals, plain r²SCAN missed 22 measured heats of solution by 0.13 eV on average and up to 0.5, 32 changes of volume by 0.6 Å³ and up to 3.8, with transition metals' the worst, and 18 bindings with a vacancy by 0.07 eV and up to 0.2, and all three heats at saturation were 0.3 to 0.7 eV too high; no compound was checked."}, "notes": ["One atom of P took the place of one of Si or Ir or La in a supercell of 48 atoms that repeats every 11.1 Å, and the atoms were relaxed in the fixed cell. Each of three unlike sites was calculated.", "The values leave out spin–orbit coupling."], "caution": "Some of these results are doubtful; see the notes after them.", "values": {"replaces": "Si", "heat_of_solution_from_its_element_eV": -2.59, "chemical_potential_of_the_replaced_atom_for_that_heat_from_its_element_eV": -1.7, "heat_of_solution_at_saturation_eV": 0.46, "change_of_volume_Å3_per_solute_atom": -4.7}, "structure": {"cell": {"a": 6.413}, "sites": [["La", "4a", 0.1114, 0.1114, 0.1114], ["Ir", "4a", 0.8245, 0.8245, 0.8245], ["Si", "4a", 0.4068, 0.4068, 0.4068]], "relaxed_in": "r²SCAN", "starting_structure": "a measured one from the Crystallography Open Database"}, "ground_state": {"method": "r²SCAN", "program": "dft", "energy_above_hull_meV_per_atom": 0, "magnetic_order": "none"}, "notes_on_the_results": {"notes": ["Its heat of solution on Si is −2.59 eV, counted from black P (space group Cmce; measured enthalpies usually start from red P or else from white P, which lies higher), so dissolving it gives off heat. That is for the growth of the host that favours the solute most, with a chemical potential, counted from the element at 0 K, of −1.70 eV for Si, in equilibrium with solid LaIr from Alexandria. The heat would be −0.93 eV on Ir and 2.40 eV on La, in the growth that favours each. So those differences needn't be site preferences. The P prefers the site of Si to that of Ir by 2.33 eV where the host is grown poorest in Si, the site of Si to that of Ir by 1.09 eV where it is poorest in Ir, and the site of Si to that of Ir by 1.96 eV where it is poorest in La. At saturation the heat on Si is 0.46 eV, with chemical potentials, counted from the elements at 0 K, of −2.67 eV for P and −1.32 eV for Si, in equilibrium with solid LaP from the Materials Project and solid LaIr₂Si (structure by analogy). That heat depends on how stable solid LaIr₂Si really is, for which only a predicted structure was used. The higher the heat at saturation, the less dissolves.", "With the P on Si, relaxing moves the nearest atoms: 3 Ir by 0.05 Å inwards. The P ends 0.05 Å off the site, and as nearest neighbours has 3 Ir at 2.28 Å. By the cell's stress and the host's bulk modulus, each atom of P would shrink the crystal by 4.7 Å³, or 21% of a mean atom's volume. This state has no moments, and no run started with one on the solute.", "On Ir the P would change the volume by −1.4 Å³, and has 3 Si at 2.38 Å.", "With the P on La, a check fails. Of the 27 atoms over 5.3 Å away, it moves 1 by more than the 0.5 Å that is allowed. The largest such move is Si's 0.62 Å, so the supercell may be too small for it, or the crystal unstable. That bears only on a much dearer site's figure.", "No site between the atoms was calculated. Each cell was relaxed again after the P had been pushed 0.3 Å off its place, so that no symmetry could hold it. That lowered the cell's energy by 0.48 eV for the lone P on La, and the results above are for that form. A lower form may still have been missed. Zero-point motion and the entropy of vibrations are left out.", "The remaining notes are on the crystal's structure and ground state.", "Learned potentials relaxed some other structures of this formula and put them higher, and DFT didn't calculate them, so one may still be lower."]}, "run_times": {"this_property": ["Choice of a supercell: 2 s on 16 vCPUs (AMD EPYC).", "r²SCAN single point, 11 runs: from 13 s (12 atoms, 864 k-points) to 6.0 min (48 atoms, 6×6×6 k-mesh) on 16 vCPUs (AMD EPYC), summing to 19 min.", "r²SCAN relaxation in a fixed cell, 10 runs (48 atoms, 3×3×3 k-mesh): from 26 s (5 steps) to 3.0 min (12 steps) on 16 vCPUs (AMD EPYC), summing to 12 min.", "Together these used 8.3 vCPU-hours.", "Its runs, timed or not, include those on the perfect crystal, but not any shared ones behind its elements' energies and its competing phases."]}}